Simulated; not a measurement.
{"film": "amorphous MgSiO₃", "gas": "H₂", "bond": "Mg–O", "reaction": "Mg–O + H₂ → Mg–H + H–O", "method": "Plane-wave PAW DFT in VASP 6.6.1, at Γ, in fixed periodic cells with one molecule and no spin. The learned potential PET-MAD, with D3(BJ), proposed paths from each bond's roomiest sides, chose the bonds that DFT repeats, and chose the optimiser's steps. r²SCAN+rVV10 converged every minimum and saddle on its own forces at 400 eV, and relaxed down both sides of each saddle. Vibrations, and the energies that an outcome or a doubt quotes, are also at those settings. The other energies are single points at those structures, at 600 eV and with harder PAW datasets for most non-metals, in r²SCAN+rVV10, r²SCAN, rev-vdW-DF2 and PBE0-D3(BJ), of which the last three may prefer other structures. The top and the products were also tried as a triplet and with opposed spins, in r²SCAN+rVV10.", "cells": "The film is modelled by 5 periodic cells, with no surface, which were chosen from 8 for a low energy and a wide gap. They were quenched from the melt, with springs to keep hot anions from pairing: 5 by the learned potential NEP89, under 1 GPa, at a median of about 9 K/ps. The learned potential PET-MAD-S 1.6 then annealed each briefly and kept whichever of 210 or more local disturbances lowered it, and r²SCAN+rVV10 relaxed it to zero stress. This record uses 3 of them, with their atoms relaxed again in VASP.", "atoms_in_a_cell": {"Mg": 22, "O": 66, "Si": 22}, "check_against_measurements": "These reactions missed our check against the literature, which is thin, and covers only H₂O and H₂ at Si–O, Ge–O, Si–Si and Si–N. With zero-point energies, r²SCAN+rVV10's lowest energies of reaction were 0.5 to 1.6 eV under four measured enthalpies, in silica, a sodium silicate and amorphous silicon, with one sign right. That mean error of 1.1 eV, or 530% of their size, misses both our first mark of 35% and the looser 0.3 eV that replaced it. Looking afterwards, we found each measured value between our lowest and typical ones, so these quickly made cells' most strained bonds are probably weaker than those that such measurements see. Only two of three measured orders were right, as H₂ came out harder to free from silicon than from its nitride. Two barriers met their mark of 25% on average, which says little: H₂'s release from silicon was 36% too high, and SiO₂'s typical barrier for H₂O matched a value that a model only extrapolates from the growth of cracks.", "known_errors": "In 14 such reactions of small molecules, all four functionals put the top too low against CCSD(T), by 0.16 to 0.23 eV on average (12 to 18%). So their agreement doesn't bound the error, and a rate may be 10³ to 10⁴ times too high at 25 °C, though tunnelling would raise the true one. Their energies of reaction were 0.03 to 0.05 eV off (4 to 8%). At 26 bonds in films, none of them a sulphide or selenide, our second DFT code agreed in r²SCAN+rVV10 to about 0.01 eV (1 to 2%). So did a 2×2×2 mesh, but for In₂O₃ and silicon's Si–Si, where it was 0.05 to 0.08 eV higher (3 to 13%). The search can miss the molecule's lowest pose near a bond, which leaves a barrier too low. The rest is by the learned potential. In a cell twice as wide, tops moved by 0.05 eV on average (3%) and products by 0.08 eV (13%), mostly down. The choice of random bonds leaves a typical value unsure by about 0.2 eV (11% of a top, and 27% of an energy of reaction), and a lowest value depends on these cells' few most strained bonds. The search is less sure in a film with a metal. In three of six such cases, twice the effort found a top or products 0.3 to 0.4 eV lower (about half the lowest values' mean size). It moved medians by up to 0.4 eV (45% of their mean size) for H₂O, and by up to 1.9 eV (160%) for HBr in Al₂O₃, so a large molecule's typical values in a dense film mean little.", "definitions": "The molecule H–Y splits across one of the film's bonds M–X, to give M–Y and X–H. Here M is Mg, X is O, and Y is the molecule's other H. At a metal, Y usually ends among several cations, of which M is only one and needn't be the nearest, so a film's different bonds can give much the same products. Energies over the free gas include the strain of making room in a cell of fixed volume, which a surface would spare, and which can outweigh the bonds' own energies in a dense film or for a large molecule. The molecule reacts alone, inside the film. A second molecule, a surface, a charge or a radical can lower the barrier greatly. Other reactions, as where H goes to an atom that isn't bonded to M, weren't searched, and may be easier or end lower. These products too may lie lower once they have moved further apart. The top is the path's highest saddle, and the barrier counts from the lowest minimum found before it, which is usually the intact molecule near the bond or bound to M. Its way through the film to that minimum isn't included, and may be the slower step. The potential also proposed other forms of the molecule and of the products near the path's two ends, and the ways between those and the path weren't followed. The energy of reaction is that of the products' lowest form found. Where the film relaxed lower once the gas was taken away, energies count from that. Rates are for one bond, by harmonic transition-state theory, with no tunnelling or back reaction. Only the molecule, M, X and X's own H vibrate, none more softly than 60 cm⁻¹. A prefactor goes with the barrier as given, and so holds the zero-point term. The rate at 1 bar is the rate once there times the chance that a molecule is there, in equilibrium with an ideal gas, and free energies have each gas at 1 bar. The film needn't last at these temperatures.", "search": "The cells have 313 such bonds. The potential searched 24 at random, and 24 more whose tops or products were their cell's lowest in a quicker look at the rest. At the random ones it found a saddle at 10, products that didn't last at 9, other bonds reacting too or instead at 3 and no path at 2. Those counts aren't DFT's.", "summary_eV": {"the lowest top over the free gas": {"r²SCAN+rVV10": 1.21, "r²SCAN": 1.33, "rev-vdW-DF2": 1.31, "PBE0-D3(BJ)": 1.06, "note": "With the gas taken from the path's start, the film relaxes to a form 0.21 eV over its first, so energies over the bare film may be too high by as much, and the barrier off by as much. The path's own end is only 0.01 eV under its top, so the way on to the products' lowest form may pass higher."}, "the barrier at the bond with the lowest top": {"r²SCAN+rVV10": 0.84, "r²SCAN": 0.85, "rev-vdW-DF2": 0.83, "PBE0-D3(BJ)": 0.75, "note": "With the gas taken from the path's start, the film relaxes to a form 0.21 eV over its first, so energies over the bare film may be too high by as much, and the barrier off by as much. The path's own end is only 0.01 eV under its top, so the way on to the products' lowest form may pass higher."}, "a typical top over the free gas": {"r²SCAN+rVV10": 2.26, "r²SCAN": 2.39, "rev-vdW-DF2": 2.31, "PBE0-D3(BJ)": 2.14, "note": "It's over 3 bonds. The potential found a path of this reaction's own at only 10 of 24 random bonds. M and X stay bonded at 1 of them. A doubt at one of them: The path's own end is only 0.02 eV under its top, so the way on to the products' lowest form may pass higher."}, "a typical barrier": {"note": "None is given at a metal, where it would mostly measure dragging a bound molecule from another cation to a crowded bond."}, "a typical energy of reaction": {"r²SCAN+rVV10": 1.84, "r²SCAN": 1.97, "rev-vdW-DF2": 1.83, "PBE0-D3(BJ)": 1.72, "note": "It's over 3 bonds. The potential found a path of this reaction's own at only 10 of 24 random bonds. M and X stay bonded at 1 of them."}}, "methods_agree_on": {"the sign of the lowest energy of reaction": true, "the sign of a typical energy of reaction": true, "the order of the bonds' tops": false, "the order of their energies of reaction": false}, "bonds": [{"cell": 1, "atoms_M_and_X": [16, 45], "chosen_for": "a low top", "outcome": "The path has one saddle. The barrier counts from another minimum of the molecule's, which lies 0.55 eV under the path's start. With the rest of the film held, the reacting atoms have no unstable vibration at the top, so their softest stands in for it, and any rate is rougher. The products' lowest form is 0.11 eV under the path's own end.", "over_the_free_gas_and_the_bare_film_eV": {"before the top": {"r²SCAN+rVV10": 0.38, "r²SCAN": 0.48, "rev-vdW-DF2": 0.48, "PBE0-D3(BJ)": 0.3}, "top": {"r²SCAN+rVV10": 1.21, "r²SCAN": 1.33, "rev-vdW-DF2": 1.31, "PBE0-D3(BJ)": 1.06}, "products": {"r²SCAN+rVV10": 1.1, "r²SCAN": 1.21, "rev-vdW-DF2": 1.23, "PBE0-D3(BJ)": 0.93}}, "barrier_eV": {"r²SCAN+rVV10": 0.84, "r²SCAN": 0.85, "rev-vdW-DF2": 0.83, "PBE0-D3(BJ)": 0.75}, "r²SCAN+rVV10": {"zero-point_energies_to_add_eV": {"before the top": 0.19, "top": 0.21, "products": 0.25}, "bare_film": {"M's_neighbours_Å": "O 1.94, O 1.94, O 1.97, O 2.01", "X's_neighbours_Å": "Si 1.67, Mg 2.01, Mg 2.12, Mg 2.51", "angles_at_X_from_M_degrees": [88, 91, 122], "distances_Å": {"M–X": 2.01}, "Bader_charges": {"M": 1.68, "X": -1.66}, "gap_at_Γ_eV": {"r²SCAN+rVV10": 4.46, "PBE0-D3(BJ)": 6.43}}, "before the top": {"distances_Å": {"M–X": 2.01, "M–Y": 2.1, "Y–H": 0.75, "X–H": 3.4}, "Bader_charges": {"M": 1.68, "X": -1.65, "Y": -0.04, "H": 0.01}, "Y's_neighbours_Å": "H 0.75, Mg 2.10", "gap_at_Γ_eV": {"r²SCAN+rVV10": 4.5, "PBE0-D3(BJ)": 6.47}}, "top": {"distances_Å": {"M–X": 3.4, "M–Y": 1.84, "Y–H": 1.88, "X–H": 0.98}, "Bader_charges": {"M": 1.68, "X": -1.51, "Y": -0.76, "H": 0.63}, "other_bonds_changed": {"made": {"Mg(M)–O": 1, "Mg–H(Y)": 1}}, "gap_at_Γ_eV": {"r²SCAN+rVV10": 3.96, "PBE0-D3(BJ)": 5.7}}, "products": {"distances_Å": {"M–X": 3.46, "M–Y": 1.82, "Y–H": 3.29, "X–H": 0.98}, "Bader_charges": {"M": 1.68, "X": -1.52, "Y": -0.76, "H": 0.64}, "Y's_neighbours_Å": "Mg 1.82, Mg 1.87, Mg 2.17", "other_bonds_changed": {"made": {"Mg(M)–O": 1, "Mg–H(Y)": 1}}, "gap_at_Γ_eV": {"r²SCAN+rVV10": 3.99, "PBE0-D3(BJ)": 5.74}}, "atoms_about_M_at_the_top_Å": "Mg(M) 0.00 0.00 0.00; H(Y) 1.17 -0.79 -1.18; O -1.27 -0.66 -1.35; O 1.58 0.13 1.22; O -0.40 -1.57 1.28; O -1.22 0.84 1.54; H(H) 0.99 -2.28 -0.04; O -0.57 2.36 -1.03; Mg 0.34 0.24 2.75; Mg -0.08 -1.06 -2.98; O(X) 1.73 -2.92 0.02; Si -1.19 -2.96 1.18; O 3.19 0.92 -0.74; Mg 2.47 -1.82 1.81; Mg 2.95 -0.68 -1.89; O -1.82 -3.05 -0.34; O 1.88 -0.20 -3.40; O 0.55 -3.07 -2.38; Si 1.96 -3.44 -1.60; O -0.32 -4.24 1.57; O 3.25 -2.64 -2.11; O 1.91 -3.83 2.78; O 3.98 -3.59 1.57; O 2.15 -5.05 -1.61", "rates": {"25 °C": {"log10_prefactor_per_s": 12.4, "log10_rate_once_there_per_s": -1.7, "log10_rate_at_1_bar_per_s": -16.4, "its_range_over_the_methods": [-18.5, -13.8], "free_energy_of_reaction_eV": 1.66}, "400 °C": {"log10_prefactor_per_s": 12.6, "log10_rate_once_there_per_s": 6.4, "log10_rate_at_1_bar_per_s": -3.7, "its_range_over_the_methods": [-4.6, -2.5], "free_energy_of_reaction_eV": 2.16}, "900 °C": {"log10_prefactor_per_s": 12.6, "log10_rate_once_there_per_s": 9.0, "log10_rate_at_1_bar_per_s": 0.6, "its_range_over_the_methods": [0.1, 1.3], "free_energy_of_reaction_eV": 2.83}}}, "doubts": ["Some of these results are doubtful; see the notes after them."], "notes_on_the_results": {"doubts": ["With the gas taken from the path's start, the film relaxes to a form 0.21 eV over its first, so energies over the bare film may be too high by as much, and the barrier off by as much.", "The path's own end is only 0.01 eV under its top, so the way on to the products' lowest form may pass higher."]}}, {"cell": 2, "atoms_M_and_X": [4, 45], "chosen_for": "being typical", "outcome": "The path has 2 saddles. The products' lowest form is 0.53 eV under the path's own end.", "over_the_free_gas_and_the_bare_film_eV": {"before the top": {"r²SCAN+rVV10": -0.06, "r²SCAN": 0.05, "rev-vdW-DF2": -0.14, "PBE0-D3(BJ)": -0.05}, "top": {"r²SCAN+rVV10": 2.58, "r²SCAN": 2.73, "rev-vdW-DF2": 2.46, "PBE0-D3(BJ)": 2.53}, "products": {"r²SCAN+rVV10": 1.54, "r²SCAN": 1.69, "rev-vdW-DF2": 1.37, "PBE0-D3(BJ)": 1.52}}, "barrier_eV": {"r²SCAN+rVV10": 2.65, "r²SCAN": 2.68, "rev-vdW-DF2": 2.6, "PBE0-D3(BJ)": 2.58}, "r²SCAN+rVV10": {"zero-point_energies_to_add_eV": {"before the top": 0.08, "top": 0.17, "products": 0.19}, "top's_imaginary_wavenumber_with_the_rest_of_the_film_held_per_cm": 362, "each_step's_start,_saddle_and_end_over_the_path's_start,_at_the_search's_settings,_eV": [[0.0, 0.68, 0.65], [0.65, 2.67, 2.16]], "bare_film": {"M's_neighbours_Å": "O 1.91, O 2.05, O 2.13, O 2.21, O 2.24", "X's_neighbours_Å": "Si 1.65, Si 1.73, Mg 2.21", "angles_at_X_from_M_degrees": [90, 120], "distances_Å": {"M–X": 2.21}, "Bader_charges": {"M": 1.72, "X": -1.65}, "gap_at_Γ_eV": {"r²SCAN+rVV10": 4.24, "PBE0-D3(BJ)": 6.18}}, "before the top": {"distances_Å": {"M–X": 2.56, "M–Y": 3.53, "Y–H": 0.75, "X–H": 5.19}, "Bader_charges": {"M": 1.72, "X": -1.65, "Y": 0.04, "H": -0.05}, "Y's_neighbours_Å": "H 0.75", "other_bonds_changed": {"made": {"Mg–O": 3}, "parted": {"Mg–O": 3}}, "gap_at_Γ_eV": {"r²SCAN+rVV10": 4.15, "PBE0-D3(BJ)": 6.08}}, "top": {"distances_Å": {"M–X": 3.16, "M–Y": 1.69, "Y–H": 2.19, "X–H": 1.0}, "Bader_charges": {"M": 1.64, "X": -1.54, "Y": -0.69, "H": 0.67}, "other_bonds_changed": {"made": {"Mg–O": 5}, "parted": {"Mg–O": 3}}, "gap_at_Γ_eV": {"r²SCAN+rVV10": 3.07, "PBE0-D3(BJ)": 4.65}}, "products": {"distances_Å": {"M–X": 3.46, "M–Y": 1.9, "Y–H": 5.03, "X–H": 0.99}, "Bader_charges": {"M": 1.69, "X": -1.54, "Y": -0.75, "H": 0.68}, "Y's_neighbours_Å": "Mg 1.90, Mg 2.06", "other_bonds_changed": {"made": {"Mg–O": 1}, "parted": {"Mg–O": 2}}, "gap_at_Γ_eV": {"r²SCAN+rVV10": 4.16, "PBE0-D3(BJ)": 5.83}}, "rates": {"25 °C": {"log10_prefactor_per_s": 10.5, "log10_rate_once_there_per_s": -34.2, "log10_rate_at_1_bar_per_s": -38.9, "its_range_over_the_methods": [-41.4, -36.8], "free_energy_of_reaction_eV": 2.04}, "400 °C": {"log10_prefactor_per_s": 10.9, "log10_rate_once_there_per_s": -8.9, "log10_rate_at_1_bar_per_s": -13.6, "its_range_over_the_methods": [-14.6, -12.6], "free_energy_of_reaction_eV": 2.53}, "900 °C": {"log10_prefactor_per_s": 11.0, "log10_rate_once_there_per_s": -0.4, "log10_rate_at_1_bar_per_s": -4.9, "its_range_over_the_methods": [-5.6, -4.4], "free_energy_of_reaction_eV": 3.18}}}}, {"cell": 2, "atoms_M_and_X": [4, 56], "chosen_for": "a low top", "outcome": "The path has one saddle. With the rest of the film held, the reacting atoms have no unstable vibration at the top, so their softest stands in for it, and any rate is rougher. M and X stay bonded in the products.", "over_the_free_gas_and_the_bare_film_eV": {"before the top": {"r²SCAN+rVV10": -0.11, "r²SCAN": 0.01, "rev-vdW-DF2": -0.19, "PBE0-D3(BJ)": -0.09}, "top": {"r²SCAN+rVV10": 1.22, "r²SCAN": 1.35, "rev-vdW-DF2": 1.19, "PBE0-D3(BJ)": 1.13}, "products": {"r²SCAN+rVV10": 1.17, "r²SCAN": 1.3, "rev-vdW-DF2": 1.1, "PBE0-D3(BJ)": 1.08}}, "barrier_eV": {"r²SCAN+rVV10": 1.32, "r²SCAN": 1.34, "rev-vdW-DF2": 1.38, "PBE0-D3(BJ)": 1.22}, "r²SCAN+rVV10": {"zero-point_energies_to_add_eV": {"before the top": 0.08, "top": 0.15, "products": 0.18}, "bare_film": {"M's_neighbours_Å": "O 1.91, O 2.05, O 2.13, O 2.21, O 2.24", "X's_neighbours_Å": "Si 1.62, Mg 1.91, Mg 2.13", "angles_at_X_from_M_degrees": [88, 170], "distances_Å": {"M–X": 1.91}, "Bader_charges": {"M": 1.72, "X": -1.64}, "gap_at_Γ_eV": {"r²SCAN+rVV10": 4.24, "PBE0-D3(BJ)": 6.18}}, "before the top": {"distances_Å": {"M–X": 1.97, "M–Y": 3.54, "Y–H": 0.75, "X–H": 3.02}, "Bader_charges": {"M": 1.73, "X": -1.64, "Y": -0.05, "H": 0.04}, "Y's_neighbours_Å": "H 0.75", "other_bonds_changed": {"made": {"Mg–O(X)": 1}, "parted": {"Mg–O": 1, "Mg–O(X)": 1}}, "gap_at_Γ_eV": {"r²SCAN+rVV10": 4.23, "PBE0-D3(BJ)": 6.17}}, "top": {"distances_Å": {"M–X": 2.22, "M–Y": 1.83, "Y–H": 1.86, "X–H": 0.99}, "Bader_charges": {"M": 1.68, "X": -1.54, "Y": -0.7, "H": 0.64}, "other_bonds_changed": {"made": {"Mg–O(X)": 1}, "parted": {"Mg(M)–O": 1, "Mg–O(X)": 1}}, "gap_at_Γ_eV": {"r²SCAN+rVV10": 3.89, "PBE0-D3(BJ)": 5.49}}, "products": {"distances_Å": {"M–X": 2.19, "M–Y": 1.88, "Y–H": 2.48, "X–H": 0.98}, "Bader_charges": {"M": 1.69, "X": -1.51, "Y": -0.74, "H": 0.65}, "Y's_neighbours_Å": "Mg 1.88", "other_bonds_changed": {"made": {"Mg–O(X)": 1}, "parted": {"Mg(M)–O": 1, "Mg–O(X)": 1}}, "gap_at_Γ_eV": {"r²SCAN+rVV10": 4.09, "PBE0-D3(BJ)": 5.74}}, "atoms_about_M_at_the_top_Å": "Mg(M) 0.00 0.00 0.00; H(Y) 0.36 0.90 -1.55; O 0.24 -1.13 1.70; O 0.18 -1.97 -0.58; O -2.06 -0.25 0.48; O(X) 2.22 0.11 -0.13; H(H) 1.97 0.93 -0.63; Si 0.32 -2.56 0.96; O -1.53 2.57 -0.72; O 0.57 3.00 0.96; O 0.12 -1.53 -3.11; Si 3.64 0.23 0.85; Mg 3.22 -1.20 -1.63; O 3.37 -0.18 2.40; Mg -0.35 -0.01 -4.24; O 4.25 -1.14 0.13; O 4.30 1.56 0.42", "rates": {"25 °C": {"log10_prefactor_per_s": 10.8, "log10_rate_once_there_per_s": -11.6, "log10_rate_at_1_bar_per_s": -15.6, "its_range_over_the_methods": [-17.8, -14.0], "free_energy_of_reaction_eV": 1.66}, "400 °C": {"log10_prefactor_per_s": 11.1, "log10_rate_once_there_per_s": 1.2, "log10_rate_at_1_bar_per_s": -3.3, "its_range_over_the_methods": [-4.3, -2.6], "free_energy_of_reaction_eV": 2.13}, "900 °C": {"log10_prefactor_per_s": 11.1, "log10_rate_once_there_per_s": 5.4, "log10_rate_at_1_bar_per_s": 1.0, "its_range_over_the_methods": [0.4, 1.4], "free_energy_of_reaction_eV": 2.76}}}}, {"cell": 2, "atoms_M_and_X": [4, 66], "chosen_for": "low products", "outcome": "The path has one saddle.", "over_the_free_gas_and_the_bare_film_eV": {"before the top": {"r²SCAN+rVV10": 0.0, "r²SCAN": 0.12, "rev-vdW-DF2": 0.06, "PBE0-D3(BJ)": -0.03}, "top": {"r²SCAN+rVV10": 2.2, "r²SCAN": 2.37, "rev-vdW-DF2": 2.13, "PBE0-D3(BJ)": 2.18}}, "barrier_eV": {"r²SCAN+rVV10": 2.19, "r²SCAN": 2.25, "rev-vdW-DF2": 2.07, "PBE0-D3(BJ)": 2.21}, "r²SCAN+rVV10": {"zero-point_energies_to_add_eV": {"before the top": 0.12, "top": 0.14, "products": 0.23}, "top's_imaginary_wavenumber_with_the_rest_of_the_film_held_per_cm": 238, "film_relaxed_lower_by_eV": 0.31, "bare_film": {"X's_neighbours_Å": "Si 1.60, Mg 1.92, Mg 2.02", "angles_at_X_from_M_degrees": [91, 137], "distances_Å": {"M–X": 2.02}, "Bader_charges": {"M": 1.72, "X": -1.63}, "gap_at_Γ_eV": {"r²SCAN+rVV10": 3.97, "PBE0-D3(BJ)": 5.9}}, "before the top": {"distances_Å": {"M–X": 2.02, "M–Y": 2.34, "Y–H": 0.75, "X–H": 3.11}, "Bader_charges": {"M": 1.72, "X": -1.63, "Y": -0.01, "H": -0.01}, "Y's_neighbours_Å": "H 0.75", "other_bonds_changed": {"made": {"Mg(M)–O": 2, "Mg–O": 4}, "parted": {"Mg(M)–O": 2, "Mg–O": 5}}, "gap_at_Γ_eV": {"r²SCAN+rVV10": 4.05, "PBE0-D3(BJ)": 5.97}}, "top": {"distances_Å": {"M–X": 2.7, "M–Y": 2.0, "Y–H": 1.93, "X–H": 1.0}, "Bader_charges": {"M": 1.69, "X": -1.5, "Y": -0.72, "H": 0.61}, "other_bonds_changed": {"made": {"Mg(M)–O": 3, "Mg–O": 4}, "parted": {"Mg(M)–O": 2, "Mg–O": 4}}, "gap_at_Γ_eV": {"r²SCAN+rVV10": 3.73, "PBE0-D3(BJ)": 5.31}}, "products": {"distances_Å": {"M–X": 4.23, "M–Y": 1.79, "Y–H": 5.58, "X–H": 1.0}, "Bader_charges": {"M": 1.67, "X": -1.53, "Y": -0.75, "H": 0.67}, "Y's_neighbours_Å": "Mg 1.79, Mg 1.89", "other_bonds_changed": {"made": {"Mg(M)–O": 2, "Mg–H(Y)": 1}, "parted": {"Mg(M)–O": 3, "Mg–O": 1}}, "gap_at_Γ_eV": {"r²SCAN+rVV10": 4.64, "PBE0-D3(BJ)": 6.59}}, "atoms_about_M_at_the_top_Å": "Mg(M) 0.00 0.00 0.00; O 1.39 -1.32 -0.29; O -0.46 1.88 -0.42; H(Y) -0.35 -0.82 -1.79; H(H) -1.00 -1.96 -0.38; O -1.95 -0.15 1.20; O 1.58 1.40 0.97; O 0.30 -0.62 2.26; O(X) -0.83 -2.53 0.43; Si 0.83 2.66 0.32; Mg 0.94 -2.30 1.43; Si -1.16 -0.03 2.73; Mg 1.62 -1.89 -2.39; Si -3.33 -0.98 0.76; O -3.15 -1.61 -0.76; Si -0.77 -4.05 -0.23; O -1.11 -3.80 -1.78; O 0.71 -4.61 0.08; O -0.93 -2.55 -4.12; O -2.09 -4.88 0.20", "rates": {"25 °C": {"log10_prefactor_per_s": 12.2, "log10_rate_once_there_per_s": -24.9, "log10_rate_at_1_bar_per_s": -31.9, "its_range_over_the_methods": [-34.8, -30.7]}, "400 °C": {"log10_prefactor_per_s": 12.1, "log10_rate_once_there_per_s": -4.3, "log10_rate_at_1_bar_per_s": -10.4, "its_range_over_the_methods": [-11.7, -9.9]}, "900 °C": {"log10_prefactor_per_s": 12.0, "log10_rate_once_there_per_s": 2.6, "log10_rate_at_1_bar_per_s": -3.1, "its_range_over_the_methods": [-3.8, -2.8]}}}}, {"cell": 2, "atoms_M_and_X": [17, 36], "chosen_for": "being typical", "no_result": "r²SCAN+rVV10 gave no result here. Other bonds reacted."}, {"cell": 3, "atoms_M_and_X": [2, 23], "chosen_for": "being typical", "outcome": "The path has one saddle.", "over_the_free_gas_and_the_bare_film_eV": {"before the top": {"r²SCAN+rVV10": 0.31, "r²SCAN": 0.42, "rev-vdW-DF2": 0.4, "PBE0-D3(BJ)": 0.28}, "top": {"r²SCAN+rVV10": 2.21, "r²SCAN": 2.33, "rev-vdW-DF2": 2.42, "PBE0-D3(BJ)": 2.05}, "products": {"r²SCAN+rVV10": 2.12, "r²SCAN": 2.25, "rev-vdW-DF2": 2.25, "PBE0-D3(BJ)": 1.95}}, "barrier_eV": {"r²SCAN+rVV10": 1.9, "r²SCAN": 1.9, "rev-vdW-DF2": 2.01, "PBE0-D3(BJ)": 1.78}, "r²SCAN+rVV10": {"zero-point_energies_to_add_eV": {"before the top": 0.18, "top": 0.19, "products": 0.21}, "top's_imaginary_wavenumber_with_the_rest_of_the_film_held_per_cm": 445, "bare_film": {"M's_neighbours_Å": "O 1.97, O 2.01, O 2.03, O 2.06, O 2.20", "X's_neighbours_Å": "Si 1.62, Mg 2.03, Mg 2.11", "angles_at_X_from_M_degrees": [121, 124], "distances_Å": {"M–X": 2.03}, "Bader_charges": {"M": 1.7, "X": -1.64}, "gap_at_Γ_eV": {"r²SCAN+rVV10": 4.24, "PBE0-D3(BJ)": 6.2}}, "before the top": {"distances_Å": {"M–X": 2.04, "M–Y": 2.55, "Y–H": 0.75, "X–H": 2.36}, "Bader_charges": {"M": 1.7, "X": -1.64, "Y": -0.01, "H": -0.02}, "Y's_neighbours_Å": "H 0.75", "gap_at_Γ_eV": {"r²SCAN+rVV10": 4.28, "PBE0-D3(BJ)": 6.24}}, "top": {"distances_Å": {"M–X": 2.97, "M–Y": 1.88, "Y–H": 1.65, "X–H": 0.99}, "Bader_charges": {"M": 1.66, "X": -1.56, "Y": -0.72, "H": 0.64}, "other_bonds_changed": {"made": {"Mg–O(X)": 1, "Mg–H(Y)": 1}}, "gap_at_Γ_eV": {"r²SCAN+rVV10": 3.92, "PBE0-D3(BJ)": 5.63}}, "products": {"distances_Å": {"M–X": 2.7, "M–Y": 1.84, "Y–H": 2.34, "X–H": 1.03}, "Bader_charges": {"M": 1.67, "X": -1.58, "Y": -0.74, "H": 0.67}, "Y's_neighbours_Å": "Mg 1.84, Mg 1.86", "other_bonds_changed": {"made": {"Mg–O(X)": 1, "Mg–H(Y)": 1, "Mg–O": 1, "O–Si": 1}, "parted": {"Mg–O": 1}}, "gap_at_Γ_eV": {"r²SCAN+rVV10": 3.85, "PBE0-D3(BJ)": 5.57}}, "atoms_about_M_at_the_top_Å": "Mg(M) 0.00 0.00 0.00; H(Y) -0.24 1.38 1.26; O 1.80 -0.62 0.21; O 0.02 0.90 -1.78; O -1.19 -1.17 1.16; H(H) -1.71 0.64 1.24; O -0.16 -1.57 -1.57; Si -0.51 -0.35 -2.67; O(X) -2.49 1.23 1.06; Si 2.24 -0.99 1.69; Mg -2.99 -1.73 0.51; O 1.75 2.61 1.62; Mg -1.23 2.61 2.40; Si -3.50 1.34 -0.24; O -2.81 2.15 -1.41; O -3.79 -0.21 -0.73; O -2.29 1.42 3.57; O -4.28 -0.69 1.98; Mg -3.99 1.19 2.47; O -4.70 1.99 0.57", "rates": {"25 °C": {"log10_prefactor_per_s": 12.4, "log10_rate_once_there_per_s": -19.8, "log10_rate_at_1_bar_per_s": -33.1, "its_range_over_the_methods": [-36.5, -30.4], "free_energy_of_reaction_eV": 2.64}, "400 °C": {"log10_prefactor_per_s": 12.5, "log10_rate_once_there_per_s": -1.8, "log10_rate_at_1_bar_per_s": -11.1, "its_range_over_the_methods": [-12.7, -9.9], "free_energy_of_reaction_eV": 3.14}, "900 °C": {"log10_prefactor_per_s": 12.4, "log10_rate_once_there_per_s": 4.2, "log10_rate_at_1_bar_per_s": -3.7, "its_range_over_the_methods": [-4.6, -3.0], "free_energy_of_reaction_eV": 3.82}}}}, {"cell": 3, "atoms_M_and_X": [5, 41], "chosen_for": "being typical", "outcome": "The path has one saddle. The products' lowest form is 0.14 eV under the path's own end. M and X stay bonded in the products.", "over_the_free_gas_and_the_bare_film_eV": {"before the top": {"r²SCAN+rVV10": 0.21, "r²SCAN": 0.32, "rev-vdW-DF2": 0.3, "PBE0-D3(BJ)": 0.15}, "top": {"r²SCAN+rVV10": 2.0, "r²SCAN": 2.13, "rev-vdW-DF2": 2.05, "PBE0-D3(BJ)": 1.85}, "products": {"r²SCAN+rVV10": 1.84, "r²SCAN": 1.97, "rev-vdW-DF2": 1.87, "PBE0-D3(BJ)": 1.69}}, "barrier_eV": {"r²SCAN+rVV10": 1.79, "r²SCAN": 1.81, "rev-vdW-DF2": 1.75, "PBE0-D3(BJ)": 1.69}, "r²SCAN+rVV10": {"zero-point_energies_to_add_eV": {"before the top": 0.15, "top": 0.17, "products": 0.2}, "top's_imaginary_wavenumber_with_the_rest_of_the_film_held_per_cm": 220, "bare_film": {"M's_neighbours_Å": "O 1.99, O 2.07, O 2.09, O 2.14, O 2.16", "X's_neighbours_Å": "Si 1.61, Mg 1.99, Mg 2.12", "angles_at_X_from_M_degrees": [121, 145], "distances_Å": {"M–X": 1.99}, "Bader_charges": {"M": 1.71, "X": -1.63}, "gap_at_Γ_eV": {"r²SCAN+rVV10": 4.24, "PBE0-D3(BJ)": 6.2}}, "before the top": {"distances_Å": {"M–X": 2.0, "M–Y": 3.32, "Y–H": 0.75, "X–H": 2.31}, "Bader_charges": {"M": 1.71, "X": -1.63, "Y": -0.04, "H": 0.02}, "Y's_neighbours_Å": "H 0.75", "gap_at_Γ_eV": {"r²SCAN+rVV10": 4.35, "PBE0-D3(BJ)": 6.3}}, "top": {"distances_Å": {"M–X": 2.53, "M–Y": 1.9, "Y–H": 1.78, "X–H": 0.99}, "Bader_charges": {"M": 1.68, "X": -1.52, "Y": -0.7, "H": 0.62}, "other_bonds_changed": {"made": {"Mg–O": 1, "O–Si": 1}, "parted": {"Mg(M)–O": 1, "Mg–O": 1}}, "gap_at_Γ_eV": {"r²SCAN+rVV10": 3.66, "PBE0-D3(BJ)": 5.28}}, "products": {"distances_Å": {"M–X": 2.02, "M–Y": 1.99, "Y–H": 3.31, "X–H": 1.01}, "Bader_charges": {"M": 1.69, "X": -1.54, "Y": -0.73, "H": 0.65}, "Y's_neighbours_Å": "Mg 1.99, Mg 2.11", "other_bonds_changed": {"made": {"O–Si": 1}, "parted": {"Mg(M)–O": 1, "Mg–O": 2}}, "gap_at_Γ_eV": {"r²SCAN+rVV10": 3.64, "PBE0-D3(BJ)": 5.27}}, "atoms_about_M_at_the_top_Å": "Mg(M) 0.00 0.00 0.00; H(Y) 1.52 -0.35 -1.08; O 0.70 -1.40 1.26; O -0.03 1.84 0.83; O -1.85 -1.05 0.11; H(H) 0.21 -1.14 -1.99; O(X) -0.35 -0.47 -2.46; O -0.27 -2.78 -0.81; Si 0.79 -2.80 0.45; Si -1.88 -2.38 -0.81; Si 0.61 0.12 -3.70; Si 3.74 1.03 0.34; O 1.69 1.25 -3.36; O 3.92 -0.44 -0.45; O -2.57 -2.14 -2.25; O -2.73 0.85 -2.96; Mg -1.99 -0.86 -3.65; Mg 3.44 0.70 -2.51; O 1.22 -1.30 -4.23; O -0.55 0.65 -4.69", "rates": {"25 °C": {"log10_prefactor_per_s": 12.4, "log10_rate_once_there_per_s": -17.8, "log10_rate_at_1_bar_per_s": -29.0, "its_range_over_the_methods": [-31.2, -26.5], "free_energy_of_reaction_eV": 2.35}, "400 °C": {"log10_prefactor_per_s": 12.5, "log10_rate_once_there_per_s": -0.9, "log10_rate_at_1_bar_per_s": -9.2, "its_range_over_the_methods": [-10.2, -8.1], "free_energy_of_reaction_eV": 2.84}, "900 °C": {"log10_prefactor_per_s": 12.4, "log10_rate_once_there_per_s": 4.7, "log10_rate_at_1_bar_per_s": -2.5, "its_range_over_the_methods": [-3.0, -1.8], "free_energy_of_reaction_eV": 3.5}}}, "doubts": ["Some of these results are doubtful; see the notes after them."], "notes_on_the_results": {"doubts": ["The path's own end is only 0.02 eV under its top, so the way on to the products' lowest form may pass higher."]}}], "run_times": ["r²SCAN+rVV10 relaxation of the film alone, in VASP, 3 runs (110 atoms): 172 to 231 s each on 16 vCPUs (AMD EPYC).", "a search for the reaction's paths with the learned potential PET-MAD and D3(BJ), 3 runs (112 atoms): 7,794 to 11,702 s each on 8 vCPUs (AMD EPYC).", "r²SCAN+rVV10 search for the saddle and its two sides, in VASP, with the learned potential PET-MAD choosing the steps, 7 runs (112 atoms): 1,216 to 6,574 s each on 16 vCPUs (AMD EPYC, Intel Xeon).", "r²SCAN+rVV10 relaxation of the products, in VASP, with the learned potential PET-MAD choosing the steps, 7 runs (112 atoms): 138 to 702 s each on 16 vCPUs (AMD EPYC, Intel Xeon).", "single points in r²SCAN+rVV10, then rev-vdW-DF2, then r²SCAN, then PBE0-D3(BJ), in VASP, 23 runs (2 to 112 atoms): 162 to 1,858 s each on 16 vCPUs (AMD EPYC, Intel Xeon).", "r²SCAN+rVV10 vibrations of the reacting atoms, by finite differences, in VASP, 24 runs (110 to 112 atoms): 502 to 1,562 s each on 16 vCPUs (AMD EPYC, Intel Xeon).", "r²SCAN+rVV10 single points with no spin, opposed spins and as a triplet, in VASP, 12 runs (112 atoms): 823 to 4,175 s each on 16 vCPUs (AMD EPYC, Intel Xeon).", "r²SCAN+rVV10 relaxation of the film once the gas is taken out, in VASP, with the learned potential PET-MAD choosing the steps, 6 runs (110 atoms): 187 to 436 s each on 16 vCPUs (AMD EPYC, Intel Xeon).", "r²SCAN+rVV10 relaxation and vibrations of the free gas, in VASP (2 atoms): 198 s on 16 vCPUs (AMD EPYC)."]}